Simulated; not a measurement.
{"series": "Rh(MeCp)(chd)* + O* → Rh(MeCp)* + cyclo[CH(O)CHCH2CH2CHCH]* (MeCp is methylcyclopentadienyl, C6H7) (chd is 1,3-cyclohexadiene, C6H8), on the clean faces of conductors", "what_changes": "the face", "about": "These values are gathered from the members' own records, and the series may have further members that aren't given here. A pair of members is compared in the methods that have both. The methods disagree on it if two put it in opposite orders, each by more than any stated margin, and it's otherwise too close to tell if one is within that margin. Signs are counted likewise. A percentage is null where the mean size is within the margin. Agreement between methods doesn't show that they're right.", "quantities": [{"quantity": "the reaction's energy, in eV", "methods_and_checks": ["Plane-wave PAW DFT. rev-vdW-DF2 made the structures and vibrations, from starts that learned potentials proposed, and r²SCAN+rVV10, optB88-vdW and RPBE are single points on those structures. optB88-vdW is close kin to rev-vdW-DF2, so their agreement shows little, and RPBE has no dispersion, so it binds large fragments too weakly. A star marks what is adsorbed. Each fragment is alone in its cell on a clean face, where a film that grows is crowded and rough. Energies are electronic, with no zero-point energy unless they say so. Against 9 binding energies of H, O and small molecules on Ru, Rh and Ir, derived from measurements, the mean absolute error was 0.33 eV (29% of the mean size) in rev-vdW-DF2, 0.49 (43%) in r²SCAN+rVV10, 0.33 (29%) in optB88-vdW and 0.29 (25%) in RPBE. In rev-vdW-DF2, all of them were too strong. RPBE's error is mostly that of NH₃ and two alkanes, which it binds too weakly or not at all. In rev-vdW-DF2, 7 differences between them of over 0.2 eV (0.61 on average) were 25% off, and 100% had the right sign. So rev-vdW-DF2 missed our pass mark (0.2 eV and 25%, with differences under 50% off and 85% right in sign). Trends between faces are barely tested. No measured case had a halogen, a precursor or a large ligand, or was on Mo or a compound. In all 26 whole reactions that were checked against tabulated enthalpies (of metal halides, carbonyls and RuO₄), all four methods put the way from the gaseous precursor to the film too far uphill, by a mean 1.6 to 1.9 eV a molecule (47% to 57% of the mean size). Their spread doesn't show this error, and how it's shared among the steps is unknown."], "members": [{"member": "Rh(100)", "note": "Rh(MeCp)(chd)* is taken as it lands from the gas, with no full bond from its Rh to the slab. A form with one may be much lower, and may be the one in which it lands on another face. Rh(MeCp)* has a ligand that touches its Rh only by another atom than the usual C, which is 3.08 Å away. Rh(MeCp)* has a ring that lies on the slab, and holds its Rh by only one carbon, so it's well on the way to splitting.", "rev-vdW-DF2": -2.25, "r²SCAN+rVV10": -2.51, "optB88-vdW": -2.21, "RPBE": -1.06}, {"member": "Rh(211)", "note": "Rh(MeCp)(chd)* has a ring that lies on the slab, and holds its Rh by only one carbon, so it's well on the way to splitting. Rh(MeCp)* has a ring that lies on the slab, and holds its Rh by only one carbon, so it's well on the way to splitting.", "rev-vdW-DF2": -0.59, "r²SCAN+rVV10": -0.59, "optB88-vdW": -0.61, "RPBE": -1.07}], "agreement": {"margin": 0.05, "all methods but RPBE": {"on_each_member's_sign": {"agree": 2, "disagree": 0}, "on_each_pair's_order": {"agree": 1, "disagree": 0}}, "all methods": {"on_each_member's_sign": {"agree": 2, "disagree": 0}, "on_each_pair's_order": {"agree": 0, "disagree": 0, "too_close_to_tell": 1}}, "r²SCAN+rVV10 against rev-vdW-DF2": {"on_each_member's_sign": {"agree": 2, "disagree": 0}, "on_each_pair's_order": {"agree": 1, "disagree": 0}, "mean_difference": -0.13, "mean_absolute_difference_as_percent_of_the_mean_size": 9.2, "mean_absolute_difference_in_changes_between_members_as_percent_of_their_mean_size": 15.7}, "optB88-vdW against rev-vdW-DF2": {"on_each_member's_sign": {"agree": 2, "disagree": 0}, "on_each_pair's_order": {"agree": 1, "disagree": 0}, "mean_difference": 0.01, "mean_absolute_difference_as_percent_of_the_mean_size": 2.1, "mean_absolute_difference_in_changes_between_members_as_percent_of_their_mean_size": 3.6}, "RPBE against rev-vdW-DF2": {"on_each_member's_sign": {"agree": 2, "disagree": 0}, "on_each_pair's_order": {"agree": 0, "disagree": 0, "too_close_to_tell": 1}, "mean_difference": 0.355, "mean_absolute_difference_as_percent_of_the_mean_size": 58.8, "mean_absolute_difference_in_changes_between_members_as_percent_of_their_mean_size": 100.6}}}, {"quantity": "the barrier, as the rise from the reactants to the highest of them, the top and the products, in eV", "methods_and_checks": ["Plane-wave PAW DFT. rev-vdW-DF2 made the structures and vibrations, from starts that learned potentials proposed, and r²SCAN+rVV10, optB88-vdW and RPBE are single points on those structures. optB88-vdW is close kin to rev-vdW-DF2, so their agreement shows little, and RPBE has no dispersion, so it binds large fragments too weakly. A star marks what is adsorbed. Each fragment is alone in its cell on a clean face, where a film that grows is crowded and rough. Energies are electronic, with no zero-point energy unless they say so. Against 15 barriers of small molecules on Ru, Rh, Ir and NiAl, derived from measurements (three are those of functionals that match molecular beams, one of them RPBE), the mean absolute error was 0.41 eV (46% of the mean size) in rev-vdW-DF2, 0.50 (55%) in r²SCAN+rVV10, 0.35 (39%) in optB88-vdW and 0.16 (18%) in RPBE. On average rev-vdW-DF2 put the 7 from the gas 0.56 eV (77%) too low, the 5 splittings on the surface 0.29 eV (31%) too low and the 3 recombinations 0.28 eV (22%) too high. In rev-vdW-DF2, 29 differences between them of over 0.2 eV (0.87 on average) were 58% off, and 86% had the right sign. So rev-vdW-DF2 missed our pass mark (0.2 eV and 25%, with differences under 50% off and 85% right in sign). RPBE met it. Trends between faces are barely tested. No measured case had a halogen, a precursor or a large ligand, or was on Mo or a silicide. In all 26 whole reactions that were checked against tabulated enthalpies (of metal halides, carbonyls and RuO₄), all four methods put the way from the gaseous precursor to the film too far uphill, by a mean 1.6 to 1.9 eV a molecule (47% to 57% of the mean size). Their spread doesn't show this error, and how it's shared among the steps is unknown."], "members": [{"member": "Rh(100)", "note": "On the lowest proposed path DFT couldn't converge this step's saddle, so the barrier is only an estimate, which may be too high or too low. Rh(MeCp)(chd)* is taken as it lands from the gas, with no full bond from its Rh to the slab. A form with one may be much lower, and may be the one in which it lands on another face. Rh(MeCp)* has a ligand that touches its Rh only by another atom than the usual C, which is 3.08 Å away. Rh(MeCp)* has a ring that lies on the slab, and holds its Rh by only one carbon, so it's well on the way to splitting. ", "r²SCAN+rVV10": 0.65, "optB88-vdW": 0.6, "RPBE": 1.0}, {"member": "Rh(211)", "note": "Rh(MeCp)(chd)* has a ring that lies on the slab, and holds its Rh by only one carbon, so it's well on the way to splitting. Rh(MeCp)* has a ring that lies on the slab, and holds its Rh by only one carbon, so it's well on the way to splitting. The top has a moment, but r²SCAN+rVV10 would make the whole slab a magnet. So that method ran without spin, and its energy includes rev-vdW-DF2's change with spin, of -0.00 eV. The minimum just before the top, with the reactants side by side, lies 0.42 eV below them apart, so the barrier from there is that much higher.", "rev-vdW-DF2": 1.69, "r²SCAN+rVV10": 1.89, "optB88-vdW": 1.67, "RPBE": 1.58}]}]}